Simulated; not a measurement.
{"fragment": "AlClI", "formula": "AlClI", "face": "η₂-CuAl(001)", "about": "Part of a network of reactions for the thermal atomic layer deposition of CuAl on itself. The slab was cut from the crystal at rev-vdW-DF2's lattice (a = 12.064, b = 4.085, c = 6.914 Å), and is 11.3 Å thick, with its lowest 70% of atoms held and Al and Cu outermost. That cell is monoclinic, with β = 124.9°. In rev-vdW-DF2 it had the lowest surface energy of 43 endings of 6 low-index faces that aren't polar, each in its smallest cell, at chemical potentials midway between those of the film's equilibria with its two neighbouring solids. In rev-vdW-DF2's tests of this slab with Cl, CO and an adatom, a finer k-mesh than the energies' moved an energy of adsorption by up to 0.02 eV (1.6%), a wider cell (where the site was the same) by 0.01 eV (1.1%), and more held layers by 0.05 eV (3.6%), where the percentages are of those energies' mean size. The film is taken to be this form of the crystal, though it may grow in another, or be amorphous.", "method": "Plane-wave PAW DFT. rev-vdW-DF2 made the structures and vibrations, from starts that learned potentials proposed, and r²SCAN+rVV10, optB88-vdW and RPBE are single points on those structures. optB88-vdW is close kin to rev-vdW-DF2, so their agreement shows little, and RPBE has no dispersion, so it binds large fragments too weakly. A star marks what is adsorbed. Each fragment is alone in its cell on a clean face, where a film that grows is crowded and rough. Energies are electronic, with no zero-point energy unless they say so. The slab is Al60Cu55, with its lowest 80 atoms held, in a cell of 1.23 nm² by 27.5 Å, with a dipole correction. Its k-mesh is 2×2 shifted for structures and 3×3 shifted for energies, which are extrapolated from a Gaussian smearing of 0.2 eV. Each energy had a search for lower electronic states. rev-vdW-DF2's also tested for a magnet, and the other methods have spin only where it found one. Free molecules and solids were relaxed in rev-vdW-DF2 too, in cells and meshes of their own, and each method has one cutoff for them and the slab. Atoms count as bonded within 1.22 times the sum of their covalent radii plus 0.1 Å, and hollows of different stacking aren't told apart. Wavenumbers are with the slab held still, so by the reduced mass the stretch of a bond to one of its atoms is too low, by up to about half where that atom is much the lighter.", "search": "The learned potential PET-MAD relaxed 112 starts, which were made by docking it at random sites. It then tried 64 changes to the lowest. Another learned potential relaxed 144 more starts. DFT relaxed 5 of the proposed structures.", "known_errors": ["Against 9 binding energies of H, O and small molecules on Ru, Rh and Ir, derived from measurements, the mean absolute error was 0.33 eV (29% of the mean size) in rev-vdW-DF2, 0.49 (43%) in r²SCAN+rVV10, 0.33 (29%) in optB88-vdW and 0.29 (25%) in RPBE. In rev-vdW-DF2, all of them were too strong. RPBE's error is mostly that of NH₃ and two alkanes, which it binds too weakly or not at all. In rev-vdW-DF2, 7 differences between them of over 0.2 eV (0.61 on average) were 25% off, and 100% had the right sign. So rev-vdW-DF2 missed our pass mark (0.2 eV and 25%, with differences under 50% off and 85% right in sign). Trends between faces are barely tested. No measured case had a halogen, a precursor or a large ligand, or was on Mo or a compound.", "In all 26 whole reactions that were checked against tabulated enthalpies (of metal halides, carbonyls and RuO₄), all four methods put the way from the gaseous precursor to the film too far uphill, by a mean 1.6 to 1.9 eV a molecule (47% to 57% of the mean size). Their spread doesn't show this error, and how it's shared among the steps is unknown.", "A random 75 early fragments were searched again, about three times as hard and from another seed. In rev-vdW-DF2 that found a state over 0.1 eV lower (3% of a mean formation energy) in 6 of them, by at most 0.8 eV. The larger ones among them had had about 50 to 65 starts on PET-MAD, where later ones have 112."], "first_starts_that_became_something_else_on_PET-MAD": {"AlCl* + I*": 3, "AlI* + Cl*": 2}, "formation_energy_eV": {"reaction": "Al(solid) + HCl(g) + HI(g) → AlClI* + H2(g)", "rev-vdW-DF2": -3.35, "r²SCAN+rVV10": -3.46, "optB88-vdW": -3.58, "RPBE": -2.56, "range": "1.02 eV, 32% of their mean size (0.23 eV without RPBE)", "signs": "agree"}, "in_rev-vdW-DF2": {"bonded": "Al to 3 Al and 2 Cu; Cl to 1 Al; I to 1 Al", "bonds_to_the_slab_Å": {"Al1–Al(s)": [2.5, 2.83, 2.85], "Al1–Cu(s)": [2.62, 2.92], "Cl2–Al(s)": [2.46], "I3–Al(s)": [2.92]}, "own_bonds_Å": {"Al1–Cl2": 2.27, "Al1–I3": 2.63}, "bader_charge_e": -0.71, "bader_charges_e": {"Al1": 0.88, "Cl2": -0.88, "I3": -0.71}, "work_function_eV": {"clean": 4.09, "with_it": 4.31}, "d_band_centre_of_the_bonded_atoms_when_clean_eV": -3.68, "largest_move_of_a_slab_atom_Å": 0.23, "wavenumbers_cm-1": "32 49 72 87 128 141 181 310 377", "poses_and_their_eV_above_it_on_the_structures_mesh": [["Al to 3 Al and 2 Cu; Cl to 1 Al; I to 1 Al", 0.0], ["Al to 2 Al and 1 Cu; I to 1 Al", 0.09], ["Al to 2 Al and 1 Cu; Cl to 1 Al", 0.1], ["Al to 3 Al and 1 Cu; Cl to 1 Al; I to 1 Al", 0.14], ["Al to 1 Al and 1 Cu; I to 1 Al", 0.33]], "structure_Å": "Al1 0.00 0.00 1.44; Cl2 -1.38 1.52 2.40; I3 2.16 -0.55 2.85; Cu(s) 0.17 0.29 -1.16; Al(s) -1.25 2.10 0.01; Al(s) 2.44 -0.08 -0.02; Cu(s) 1.29 2.17 -0.02; Al(s) -1.09 -1.86 0.19"}, "run_times": ["a search for a fragment's poses with the learned potential PET-MAD (118 atoms): 466 s on 16 vCPUs (Intel Xeon).", "relaxations with a learned potential, and not DFT (118 atoms): 14 s on one shared H100.", "rev-vdW-DF2 relaxation of a slab, 6 runs (115 to 118 atoms): 74 to 219 s each on 16 vCPUs (AMD EPYC, Intel Xeon).", "rev-vdW-DF2 single point on a slab, with a search for lower electronic states, 4 runs (115 to 118 atoms): 61 to 696 s each on 16 vCPUs (AMD EPYC, Intel Xeon).", "r²SCAN+rVV10 single point on a slab, with a search for lower electronic states, 2 runs (115 to 118 atoms): 171 to 393 s each on 16 vCPUs (AMD EPYC, Intel Xeon).", "optB88-vdW single point on a slab, with a search for lower electronic states, 2 runs (115 to 118 atoms): 184 to 266 s each on 16 vCPUs (Intel Xeon).", "RPBE single point on a slab, with a search for lower electronic states, 2 runs (115 to 118 atoms): 43 to 67 s each on 16 vCPUs (AMD EPYC).", "rev-vdW-DF2 force constants of an adsorbate by finite differences in the DFT code (118 atoms): 392 s on 16 vCPUs (Intel Xeon)."]}